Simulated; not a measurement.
{"material": "amorphous Ga₀.₉Sr₀.₁O₁.₄₅ on GaN", "family": "amorphous insulators on GaN and silicon carbide", "design": {"channel": "GaN", "host": "Ga", "guest": "Sr", "share": 0.1, "nitrogen": 0}, "what": "one cell of amorphous Ga₀.₉Sr₀.₁O₁.₄₅", "formula": "Ga44Sr5O71", "method": "Quenched from the melt with the learned potential PET-MAD, which also gave the vibrations, and relaxed with its cell in r²SCAN (our DFT code). The gap with vibrations is from one snapshot, so its difference from the gap at rest is noisy. A gap is at Γ. It passes over one filled level for every 20 anions, and up to as many empty ones that are spread over fewer than ten atoms. The optical permittivity is from r²SCAN in VASP.", "check_against_measurements": {"summary": "Barriers for holes were compared with 18 photoemission values from three groups, mostly of simple oxides on GaN. A change of insulator within one group's values was 0.63 eV off, against 1.03 eV for predicting no change, but among the metal oxides alone it was hardly better than predicting no change. Barriers for electrons failed the same check (1.6 eV off, no better than no change), and oxynitrides, the interface's own dipole and the other properties are unchecked.", "properties": {"barrier for holes": {"bar": "missed, with an error in a change of 0.63 eV, where 0.5 was allowed and predicting no change gives 1.03", "least_change_taken_as_resolved": "0.65 eV"}}, "failed": {"barrier for electrons": "an error in a change of 1.63 eV, against a bar of 0.50 and 1.60 for predicting no change"}}, "known_limit": "Against 12 measured cases on GaN and SiC, ten of this method's conduction edges were within about 0.8 eV, as often high as low. MgO's was about 3 eV too low, and that of an oxide of Al and Ti 1.5 eV too high. So a change in the barrier for electrons between insulators was no better than predicting none.", "caveats": ["By our own rule, a cell is partly crystallised if its cations' strongest Bragg peak is over half a perfect crystal's. Glassy ones have 0.15 to 0.4 of it, and some lie between.", "The hybrid's gaps of these glasses can miss those of real films by about 2 eV either way. Silica's is 9.9 eV against a measured 8.9 (Afanas'ev and Stesmans, 2000), and MgO's barriers on GaN are 2.3 eV for holes and 0.1 for electrons, against a measured 1.2 and 2.8 (Supardan and colleagues, 2019)."], "quench_ps": 14.7, "partly_crystallised": false, "density_g_cm3": 4.806, "optical_permittivity_zz": 3.308, "gap_ev": {"r2scan": 2.677, "hse06": 3.826, "dielectric_dependent_pbe0": 5.085, "dielectric_dependent_pbe0_with_vibrations": 4.687}, "cations": {"Ga": {"anions_around": 4.318, "median_bond_angstrom": 1.88}, "Sr": {"anions_around": 6.8, "median_bond_angstrom": 2.601}}, "largest_force_left_ev_angstrom": 0.052, "structure_from_learned_potential": {"lattice_angstrom": [[11.716, 0.0, 0.0], [0.0, 11.716, 0.0], [0.0, 0.0, 11.716]], "sites_fractional": [["O", 0.4653, 0.0408, 0.406], ["O", 0.0243, 0.8752, 0.6733], ["Sr", 0.7003, 0.7355, 0.9195], ["O", 0.6672, 0.2973, 0.278], ["O", 0.1153, 0.8818, 0.2451], ["Ga", 0.7092, 0.4446, 0.2992], ["Ga", 0.1871, 0.0175, 0.1767], ["O", 0.8548, 0.6268, 0.0518], ["O", 0.0875, 0.7632, 0.0067], ["Sr", 0.5101, 0.3259, 0.1435], ["O", 0.3456, 0.9659, 0.2246], ["O", 0.4899, 0.9147, 0.9068], ["Ga", 0.4723, 0.3369, 0.4222], ["O", 0.7183, 0.6828, 0.2607], ["Ga", 0.7078, 0.9559, 0.1996], ["O", 0.3734, 0.9818, 0.6889], ["Ga", 0.7751, 0.4832, 0.0289], ["O", 0.9035, 0.2507, 0.343], ["O", 0.2892, 0.4069, 0.1247], ["Ga", 0.8619, 0.5619, 0.5371], ["Ga", 0.5785, 0.0288, 0.9593], ["Ga", 0.002, 0.6475, 0.9474], ["Ga", 0.8156, 0.0178, 0.0047], ["Ga", 0.73, 0.4611, 0.7476], ["Ga", 0.1002, 0.5763, 0.4853], ["O", 0.8183, 0.8931, 0.2958], ["O", 0.7169, 0.0747, 0.8831], ["O", 0.1045, 0.2624, 0.0188], ["Ga", 0.1274, 0.7239, 0.2572], ["O", 0.231, 0.1516, 0.6371], ["Sr", 0.2129, 0.9518, 0.5508], ["O", 0.7581, 0.0995, 0.1569], ["O", 0.4569, 0.7037, 0.2877], ["Ga", 0.8378, 0.0077, 0.494], ["O", 0.6172, 0.7128, 0.4749], ["Ga", 0.5979, 0.5577, 0.4889], ["Sr", 0.941, 0.2617, 0.6706], ["O", 0.0557, 0.1231, 0.8044], ["O", 0.9771, 0.4939, 0.4394], ["O", 0.3495, 0.8337, 0.4433], ["Ga", 0.3143, 0.4805, 0.5957], ["Ga", 0.2188, 0.2398, 0.5132], ["Ga", 0.3524, 0.117, 0.3054], ["Ga", 0.1898, 0.2916, 0.1545], ["O", 0.6522, 0.4947, 0.1498], ["Ga", 0.7744, 0.1901, 0.2853], ["O", 0.9192, 0.9525, 0.8943], ["O", 0.5946, 0.8888, 0.2844], ["O", 0.709, 0.5176, 0.8895], ["O", 0.0643, 0.2521, 0.5015], ["Ga", 0.9337, 0.7479, 0.6952], ["O", 0.5237, 0.6507, 0.8458], ["Ga", 0.5971, 0.2385, 0.6719], ["Ga", 0.1507, 0.1412, 0.928], ["Ga", 0.0299, 0.9025, 0.0016], ["O", 0.8658, 0.361, 0.0104], ["O", 0.8605, 0.0556, 0.6545], ["O", 0.0119, 0.6384, 0.6025], ["O", 0.4638, 0.2333, 0.7524], ["O", 0.4194, 0.256, 0.3059], ["Ga", 0.4324, 0.8633, 0.7691], ["Ga", 0.5737, 0.6366, 0.2015], ["O", 0.8988, 0.6918, 0.8357], ["Ga", 0.4424, 0.8929, 0.3324], ["O", 0.8585, 0.4737, 0.2377], ["O", 0.3048, 0.7864, 0.8182], ["O", 0.1091, 0.6155, 0.8146], ["O", 0.5217, 0.6654, 0.0603], ["O", 0.2347, 0.6647, 0.167], ["O", 0.7328, 0.1012, 0.414], ["Ga", 0.2607, 0.6399, 0.8224], ["O", 0.0362, 0.3832, 0.807], ["O", 0.3539, 0.541, 0.7334], ["O", 0.722, 0.8606, 0.7471], ["Ga", 0.0401, 0.5122, 0.718], ["Ga", 0.4911, 0.6222, 0.6993], ["O", 0.7239, 0.8989, 0.5054], ["O", 0.4144, 0.5848, 0.524], ["Ga", 0.9799, 0.998, 0.7551], ["O", 0.9197, 0.9438, 0.1058], ["O", 0.4792, 0.3986, 0.9509], ["O", 0.2988, 0.1738, 0.8809], ["O", 0.6199, 0.081, 0.6409], ["O", 0.1555, 0.0024, 0.0153], ["Ga", 0.7023, 0.8014, 0.3724], ["Ga", 0.0492, 0.1699, 0.3651], ["O", 0.9802, 0.6926, 0.2894], ["Ga", 0.6716, 0.7898, 0.6127], ["Ga", 0.7261, 0.0136, 0.7361], ["Ga", 0.4357, 0.257, 0.9074], ["Ga", 0.22, 0.5372, 0.0792], ["O", 0.8746, 0.4754, 0.6712], ["O", 0.6817, 0.9271, 0.0452], ["O", 0.5429, 0.4689, 0.3677], ["Ga", 0.4738, 0.5537, 0.9539], ["Ga", 0.011, 0.3792, 0.962], ["O", 0.0697, 0.517, 0.0249], ["O", 0.1984, 0.6556, 0.3976], ["Ga", 0.8653, 0.6336, 0.2091], ["O", 0.7231, 0.3069, 0.7206], ["O", 0.3372, 0.3504, 0.5127], ["O", 0.5168, 0.1632, 0.005], ["O", 0.3152, 0.591, 0.9629], ["O", 0.8079, 0.7003, 0.6031], ["Ga", 0.3603, 0.6823, 0.4104], ["Ga", 0.9682, 0.9507, 0.2653], ["O", 0.7443, 0.5045, 0.4466], ["O", 0.5155, 0.7762, 0.663], ["O", 0.9754, 0.0154, 0.423], ["Ga", 0.3444, 0.1251, 0.7338], ["O", 0.2236, 0.1219, 0.4019], ["O", 0.1039, 0.3275, 0.2801], ["Ga", 0.5895, 0.0951, 0.4805], ["Ga", 0.9679, 0.3934, 0.3176], ["Sr", 0.3458, 0.7992, 0.0384], ["O", 0.1588, 0.48, 0.5986], ["O", 0.6077, 0.5241, 0.6474], ["O", 0.0504, 0.0888, 0.2289], ["O", 0.2681, 0.1567, 0.1667], ["O", 0.5607, 0.2507, 0.5177]]}, "structure_after_r2scan": {"lattice_angstrom": [[11.404, 0.032, 0.103], [0.032, 11.897, -0.114], [0.103, -0.114, 11.824]], "sites_fractional": [["O", 0.4624, 0.0453, 0.4084], ["O", 0.0234, 0.873, 0.6723], ["Sr", 0.698, 0.7447, 0.919], ["O", 0.6643, 0.2983, 0.2857], ["O", 0.1192, 0.8783, 0.2397], ["Ga", 0.7101, 0.4439, 0.3005], ["Ga", 0.1902, 0.0168, 0.1729], ["O", 0.8546, 0.623, 0.0515], ["O", 0.0895, 0.7603, 0.0066], ["Sr", 0.5113, 0.3256, 0.1398], ["O", 0.3481, 0.9704, 0.2255], ["O", 0.4873, 0.9157, 0.9055], ["Ga", 0.4826, 0.3341, 0.4172], ["O", 0.7207, 0.6801, 0.2605], ["Ga", 0.7088, 0.955, 0.2009], ["O", 0.3597, 0.9826, 0.6945], ["Ga", 0.7697, 0.4854, 0.0246], ["O", 0.9042, 0.2503, 0.3424], ["O", 0.2914, 0.4017, 0.1188], ["Ga", 0.8613, 0.5613, 0.5408], ["Ga", 0.5722, 0.0301, 0.9614], ["Ga", 0.0013, 0.6458, 0.9482], ["Ga", 0.8136, 0.017, 0.0057], ["Ga", 0.7245, 0.4644, 0.7477], ["Ga", 0.1039, 0.5777, 0.4868], ["O", 0.8203, 0.8918, 0.2945], ["O", 0.7154, 0.0739, 0.8856], ["O", 0.0986, 0.2604, 0.0211], ["Ga", 0.1306, 0.7224, 0.2567], ["O", 0.2275, 0.1576, 0.6337], ["Sr", 0.2056, 0.9597, 0.5444], ["O", 0.7533, 0.099, 0.1631], ["O", 0.4571, 0.6973, 0.2838], ["Ga", 0.8417, 0.0059, 0.498], ["O", 0.6179, 0.7139, 0.4741], ["Ga", 0.595, 0.5614, 0.4885], ["Sr", 0.9422, 0.258, 0.6767], ["O", 0.0542, 0.1179, 0.8082], ["O", 0.9798, 0.4958, 0.4399], ["O", 0.3477, 0.8356, 0.441], ["Ga", 0.32, 0.4813, 0.5929], ["Ga", 0.2189, 0.2469, 0.5139], ["Ga", 0.3521, 0.1213, 0.3023], ["Ga", 0.1898, 0.2896, 0.1521], ["O", 0.6531, 0.4907, 0.1513], ["Ga", 0.7715, 0.1886, 0.2908], ["O", 0.9188, 0.9479, 0.8958], ["O", 0.5945, 0.8868, 0.2868], ["O", 0.6956, 0.5208, 0.8908], ["O", 0.06, 0.2567, 0.5016], ["Ga", 0.9334, 0.7464, 0.6985], ["O", 0.5202, 0.6596, 0.8445], ["Ga", 0.5953, 0.2418, 0.6701], ["Ga", 0.1468, 0.1374, 0.9325], ["Ga", 0.0305, 0.898, 0.0013], ["O", 0.8608, 0.3647, 0.998], ["O", 0.8615, 0.055, 0.6569], ["O", 0.014, 0.6381, 0.6054], ["O", 0.4581, 0.2363, 0.7504], ["O", 0.4221, 0.256, 0.3033], ["Ga", 0.4226, 0.8665, 0.7708], ["Ga", 0.5763, 0.6333, 0.1985], ["O", 0.8974, 0.6972, 0.8398], ["Ga", 0.4404, 0.9007, 0.3351], ["O", 0.8637, 0.4698, 0.2386], ["O", 0.2991, 0.7831, 0.8231], ["O", 0.1073, 0.6093, 0.8166], ["O", 0.533, 0.6614, 0.0563], ["O", 0.2377, 0.6585, 0.1646], ["O", 0.7363, 0.0981, 0.4172], ["Ga", 0.2619, 0.6367, 0.8262], ["O", 0.0427, 0.3813, 0.8053], ["O", 0.3552, 0.543, 0.7298], ["O", 0.7189, 0.8653, 0.7453], ["Ga", 0.0421, 0.508, 0.7169], ["Ga", 0.4905, 0.63, 0.6991], ["O", 0.7284, 0.8961, 0.5049], ["O", 0.4152, 0.5902, 0.5225], ["Ga", 0.9791, 0.9937, 0.7576], ["O", 0.918, 0.9449, 0.1059], ["O", 0.4853, 0.3977, 0.9478], ["O", 0.295, 0.1755, 0.8815], ["O", 0.6167, 0.0844, 0.6427], ["O", 0.1561, 0.0005, 0.0147], ["Ga", 0.7041, 0.7997, 0.371], ["Ga", 0.0522, 0.1706, 0.3657], ["O", 0.9803, 0.6911, 0.2887], ["Ga", 0.6706, 0.7927, 0.6116], ["Ga", 0.7217, 0.0156, 0.7375], ["Ga", 0.434, 0.2598, 0.9054], ["Ga", 0.2247, 0.5325, 0.076], ["O", 0.8752, 0.4764, 0.6737], ["O", 0.6758, 0.9308, 0.0476], ["O", 0.5429, 0.4698, 0.3681], ["Ga", 0.4892, 0.5513, 0.9464], ["Ga", 0.0137, 0.3798, 0.9589], ["O", 0.0709, 0.5149, 0.0237], ["O", 0.1999, 0.6573, 0.3968], ["Ga", 0.8691, 0.6259, 0.2079], ["O", 0.7202, 0.3116, 0.723], ["O", 0.3434, 0.3515, 0.511], ["O", 0.5117, 0.1657, 0.0025], ["O", 0.3217, 0.5858, 0.9607], ["O", 0.8039, 0.6967, 0.6109], ["Ga", 0.3636, 0.6853, 0.409], ["Ga", 0.971, 0.9495, 0.2659], ["O", 0.7451, 0.505, 0.448], ["O", 0.5099, 0.7809, 0.6621], ["O", 0.9828, 0.0129, 0.4257], ["Ga", 0.3369, 0.128, 0.7336], ["O", 0.222, 0.1284, 0.4015], ["O", 0.1096, 0.3243, 0.2829], ["Ga", 0.589, 0.095, 0.4841], ["Ga", 0.9707, 0.3912, 0.3234], ["Sr", 0.3498, 0.7903, 0.0367], ["O", 0.1604, 0.4784, 0.5955], ["O", 0.6066, 0.5276, 0.6467], ["O", 0.0507, 0.0856, 0.2309], ["O", 0.2696, 0.1563, 0.1636], ["O", 0.5657, 0.2505, 0.5169]]}, "run_times": ["r²SCAN and HSE06 on the channel's crystal in our DFT code (4 atoms): 11 s on 16 vCPUs (Intel Xeon).", "melt, quench and vibrations of the glass with PET-MAD, 6 runs (120 atoms): 3,302 to 3,759 s each on 4 vCPUs (AMD EPYC).", "r²SCAN relaxation of the glass in our DFT code, 6 runs (120 atoms): 122 to 417 s each on 16 vCPUs (AMD EPYC, Intel Xeon).", "levels of the glass in our DFT code, once with HSE06 and twice with dielectric-dependent PBE0, 6 runs (120 atoms): 398 to 7,417 s each on 16 vCPUs (AMD EPYC, Intel Xeon).", "melt and quench of the insulator on the channel with PET-MAD, 10 runs (302 atoms): 1,007 to 2,652 s each on 16 vCPUs (AMD EPYC, Intel Xeon).", "r²SCAN relaxation of the stack in our DFT code, 10 runs (392 atoms): 296 to 719 s each on 16 vCPUs (AMD EPYC, Intel Xeon)."]}